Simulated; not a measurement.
{"formula": "Ti2CoGa2", "space_group": "I4_1/amd", "property": "a calculation that gave no result", "of": {"calculation": "magnetocrystalline anisotropy", "settings": {"functional": "r2SCAN", "self-consistent": false}}, "method": {"name": "magnetocrystalline anisotropy, for the crystal as relaxed in r²SCAN", "program": "dft"}, "notes": ["The remaining notes are on the crystal's structure and ground state.", "r²SCAN puts the magnetic metals Cr, Fe and Co too low in energy beside many of their compounds, so one that has been made can seem unstable, most of all where that element is among its competing phases."], "caution": "The crystal's structure or ground state is in some doubt; see the notes after the results.", "structure": {"origin_choice": 2, "cell": {"a": 4.09, "c": 18.023}, "sites": [["Ti", "8e", 0, 0.25, 0.0537], ["Co", "4a", 0, 0.75, 0.125], ["Ga", "8e", 0, 0.25, 0.2021]], "relaxed_in": "r²SCAN", "starting_structure": "a calculated one from the Alexandria database"}, "ground_state": {"method": "r²SCAN", "program": "dft", "energy_above_hull_meV_per_atom": 65, "magnetic_order": "ferromagnetic"}, "notes_on_the_results": {"notes": ["The anisotropy is not settled, since the spins' response to spin–orbit coupling could not be solved.", "The remaining notes are on the crystal's structure and ground state.", "DFT often gives a metal weak moments that the real one lacks, so this one's may not be real."]}, "run_times": {"this_calculation": ["r²SCAN single point with force-theorem magnetic anisotropy, stopped by an error (10 atoms, 243 k-points, spin-polarised): 30 s on 16 vCPUs (AMD EPYC)."]}}